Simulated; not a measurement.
{"material": "NiAl(110) on Mo-ended MoB₂(0001) (rhombohedral MoB₂ structure)", "family": "metal films on borides", "design": {"metal": "NiAl(110)", "substrate": "MoB2(0001):Mo"}, "interface": "NiAl(110) on Mo-ended MoB₂(0001) (rhombohedral MoB₂ structure)", "metal_structure": "caesium chloride", "model": "A clean film on a clean face, at 0 K. It is strained to a common cell with at least six of its atoms to a layer, and never to a smaller one or a multiple of that, even where the two lattices match, so it usually meets the face at many different sites. The work of adhesion is the work to part them, or twice the metal's surface energy if that is less. The contact angle follows from it by the Young–Dupré equation.", "method": "r²SCAN+rVV10 with PAW at 450 eV, in the DFT code. The learned potential PET-MAD searched for the face's reconstruction and the film's placing, and DFT relaxed the lowest that it found, with the ceramic's lower half held and the film's outer layers rigid. There is no dipole correction. Each material's crystal and surface energy, and an insulator's band edges, were calculated once beforehand, and aren't among this design's timed runs.", "check_against_measurements": {"summary": "The work of adhesion was compared with published wetting, mostly read at second hand (Samsonov 1973, Passerone 2006 and 2007, and others). Nearly all is of liquid drops, whose works were divided by 0.78, the median ratio of the liquids' measured tensions to the calculated surface energies. On 18 pairs, changes were 1.21 J/m² off, against 1.36 for predicting none. All 18 were calculated to wet fully, though 13 were measured at over 90°, perhaps on oxidised faces. Each value is then twice the metal's surface energy, whatever the substrate. With one disputed pair, Cu on TiB₂, the method is no better than predicting no change. The height is unchecked. Those pairs are all on TiB₂, ZrB₂ and HfB₂, so the other borides are unchecked, as are films of Sb, Bi and compounds.", "properties": {"work of adhesion": {"bar": "missed, with an error in a change of 1.21 J/m² where at most 0.45 was allowed, and 55% of signs right where 80% were needed", "least_change_taken_as_resolved": "1.3 J/m²"}}}, "known_limit": "The work to part is the strained film's, while the metal's surface energy is the unstrained one. The contact angle, the cap on the work of adhesion and any interface energy therefore mix the two, and may be biased where the strain changes the film's area by over 5%, as it does in this cell. The size of that bias wasn't calculated.", "warnings": ["This face's ending names its highest atoms, or an ionic crystal's highest cation, which needn't make up its whole outer plane.", "The film is perfectly ordered, and none of its elements is let gather at a face. Its contact angle is only formal."], "work_of_adhesion_J_per_m2": 4.0, "work_to_part_J_per_m2": 4.13, "work_to_part_before_sides_relax_J_per_m2": 4.6, "work_to_part_by_PET_MAD_J_per_m2": 3.75, "given_back_as_sides_relax_J_per_m2": {"film": 0.33, "ceramic": 0.14}, "contact_angle_degrees": 0, "metal_surface_energy_J_per_m2": 2.0, "ceramic_surface_energy_mean_of_both_faces_J_per_m2": 3.67, "first_layer_above_highest_ceramic_atom_angstrom": 2.2, "first_layer_to_nearest_ceramic_atom": {"Al–B": {"least_angstrom": 3.76, "mean_angstrom": 3.89, "film_atoms": 7, "film_atoms_near_the_least": 7, "near_means_within_angstrom": 0.35}, "Al–Mo": {"least_angstrom": 2.52, "mean_angstrom": 2.63, "film_atoms": 7, "film_atoms_near_the_least": 7, "near_means_within_angstrom": 0.35}, "Ni–B": {"least_angstrom": 3.77, "mean_angstrom": 3.87, "film_atoms": 7, "film_atoms_near_the_least": 7, "near_means_within_angstrom": 0.35}, "Ni–Mo": {"least_angstrom": 2.46, "mean_angstrom": 2.55, "film_atoms": 7, "film_atoms_near_the_least": 7, "near_means_within_angstrom": 0.35}}, "in_the_top_angstrom_of_a_cell_of_the_bare_face": "1 Mo", "area_angstrom2": 86.3, "film_principal_strains": [0.067, 0.0006], "angle_as_laid_between_film_shortest_in_plane_bond_and_face_shortest_repeat_degrees": 17.5, "k_mesh": [5, 2, 1], "crystals": ["MoB₂ is indexed in R-3m, with a = 3.010 Å, c = 20.848 Å, as DFT relaxed it. It started from the Materials Project's entry mp-2331, which PET-MAD relaxed first.", "NiAl is indexed in Pm-3m, with a = 2.857 Å, as DFT relaxed it. It started from the Crystallography Open Database's entry 9008802, which PET-MAD relaxed first."], "structure_relaxed_by_PET_MAD": {"cell_angstrom": [[0.0, 5.213, 0.0], [-16.553, -2.606, 0.0], [0.0, 0.0, 31.538]], "elements": ["B", "B", "B", "B", "B", "B", "B", "B", "B", "B", "B", "B", "B", "B", "B", "B", "B", "B", "B", "B", "B", "B", "Mo", "Mo", "Mo", "Mo", "Mo", "Mo", "Mo", "Mo", "Mo", "Mo", "Mo", "B", "B", "B", "B", "B", "B", "B", "B", "B", "B", "B", "B", "B", "B", "B", "B", "B", "B", "B", "B", "B", "B", "Mo", "Mo", "Mo", "Mo", "Mo", "Mo", "Mo", "Mo", "Mo", "Mo", "Mo", "B", "B", "B", "B", "B", "B", "B", "B", "B", "B", "B", "B", "B", "B", "B", "B", "B", "B", "B", "B", "B", "B", "Mo", "Mo", "Mo", "Mo", "Mo", "Mo", "Mo", "Mo", "Mo", "Mo", "Mo", "B", "B", "B", "B", "B", "B", "B", "B", "B", "B", "B", "B", "B", "B", "B", "B", "B", "B", "B", "B", "B", "B", "Mo", "Mo", "Mo", "Mo", "Mo", "Mo", "Mo", "Mo", "Mo", "Mo", "Mo", "Al", "Al", "Al", "Al", "Al", "Al", "Al", "Ni", "Ni", "Ni", "Ni", "Ni", "Ni", "Ni", "Al", "Al", "Al", "Al", "Al", "Al", "Al", "Ni", "Ni", "Ni", "Ni", "Ni", "Ni", "Ni", "Al", "Al", "Al", "Al", "Al", "Al", "Al", "Ni", "Ni", "Ni", "Ni", "Ni", "Ni", "Ni", "Al", "Al", "Al", "Al", "Al", "Al", "Al", "Ni", "Ni", "Ni", "Ni", "Ni", "Ni", "Ni"], "positions_angstrom": [[-13.542, 0.872, 5.5], [-10.533, 0.872, 5.5], [-12.038, -1.735, 5.5], [-7.523, 0.872, 5.5], [-9.028, 3.478, 5.5], [-4.514, 0.872, 5.5], [-6.018, 3.478, 5.5], [-1.504, 0.872, 5.5], [-3.009, 3.478, 5.5], [-15.047, -1.735, 5.5], [-16.552, 0.872, 5.5], [-15.047, 0.003, 5.51], [-12.038, 0.003, 5.51], [-13.542, 2.61, 5.51], [-9.028, 0.003, 5.51], [-10.533, 2.61, 5.51], [-6.018, 0.003, 5.51], [-7.523, 2.61, 5.51], [-3.009, 0.003, 5.51], [-4.514, 2.61, 5.51], [-16.552, -2.603, 5.51], [-1.504, 2.61, 5.51], [-15.048, 1.74, 7.093], [-12.038, 1.74, 7.093], [-13.543, -0.866, 7.093], [-9.028, 1.74, 7.093], [-10.533, -0.866, 7.093], [-6.019, 1.74, 7.093], [-7.524, -0.866, 7.093], [-3.009, 1.74, 7.093], [-4.514, 4.346, 7.093], [-16.552, -0.866, 7.093], [-1.504, 4.346, 7.093], [-15.048, 0.001, 8.689], [-12.038, 0.001, 8.689], [-13.543, 2.608, 8.689], [-9.029, 0.001, 8.689], [-10.534, 2.608, 8.689], [-6.019, 0.001, 8.689], [-7.524, 2.608, 8.689], [-3.01, 0.001, 8.689], [-4.514, 2.608, 8.689], [0.0, 0.001, 8.689], [-1.505, 2.608, 8.689], [-15.047, 1.739, 9.286], [-12.037, 1.739, 9.286], [-13.542, -0.868, 9.286], [-9.028, 1.739, 9.286], [-10.532, -0.868, 9.286], [-6.018, 1.739, 9.286], [-7.523, -0.868, 9.286], [-3.008, 1.739, 9.286], [-4.513, 4.345, 9.286], [-16.552, -0.868, 9.286], [-1.504, 4.345, 9.286], [-15.048, 0.0, 10.894], [-12.038, 0.0, 10.894], [-13.543, 2.606, 10.894], [-9.029, -0.0, 10.894], [-10.534, 2.606, 10.894], [-6.019, 0.0, 10.894], [-7.524, 2.606, 10.894], [-3.01, 0.0, 10.894], [-4.514, 2.606, 10.894], [0.0, 0.0, 10.894], [-1.505, 2.606, 10.894], [-15.047, 1.731, 12.449], [-12.038, 1.735, 12.451], [-13.543, -0.872, 12.45], [-9.03, 1.739, 12.449], [-10.534, -0.87, 12.452], [-6.022, 1.741, 12.44], [-7.526, -0.866, 12.445], [-3.009, 1.735, 12.441], [-4.516, 4.346, 12.437], [0.002, 1.731, 12.448], [-1.503, 4.338, 12.444], [-13.542, 0.865, 12.498], [-10.533, 0.868, 12.499], [-12.037, -1.74, 12.498], [-7.527, 0.873, 12.492], [-9.03, 3.477, 12.497], [-4.515, 0.87, 12.486], [-6.022, 3.48, 12.488], [-1.503, 0.863, 12.491], [-3.008, 3.474, 12.487], [-15.047, -1.742, 12.497], [0.002, 3.467, 12.496], [-15.046, -0.009, 14.057], [-12.037, -0.002, 14.049], [-13.545, 2.601, 14.045], [-9.026, 0.002, 14.052], [-10.531, 2.605, 14.052], [-6.021, 0.016, 14.031], [-7.521, 2.618, 14.042], [-3.011, -0.005, 14.034], [-4.514, 2.615, 14.022], [-16.552, -2.625, 14.046], [-1.508, 2.592, 14.04], [-13.556, 0.865, 15.666], [-10.529, 0.859, 15.644], [-12.04, -1.735, 15.636], [-7.517, 0.886, 15.637], [-9.025, 3.484, 15.648], [-4.517, 0.893, 15.615], [-6.022, 3.513, 15.621], [-1.524, 0.829, 15.619], [-3.022, 3.473, 15.623], [-15.053, -1.761, 15.636], [0.001, 3.443, 15.643], [-15.036, -0.002, 16.313], [-12.041, -0.006, 16.291], [-13.564, 2.609, 16.281], [-9.01, -0.019, 16.303], [-10.534, 2.609, 16.298], [-6.018, 0.069, 16.274], [-7.494, 2.64, 16.288], [-3.037, -0.001, 16.279], [-4.52, 2.635, 16.24], [0.004, -0.066, 16.284], [-1.563, 2.549, 16.268], [-13.426, 0.959, 17.852], [-10.54, 0.847, 17.803], [-12.075, -1.773, 17.793], [-7.567, 0.94, 17.816], [-9.003, 3.382, 17.83], [-4.517, 0.991, 17.781], [-5.907, 3.598, 17.772], [-1.441, 0.747, 17.788], [-3.036, 3.48, 17.808], [-15.111, -1.717, 17.797], [-0.137, 3.266, 17.804], [-6.994, 3.178, 20.06], [-4.352, 4.831, 19.999], [-9.123, 6.776, 20.051], [-13.802, 2.883, 20.037], [-11.641, 4.936, 20.035], [-16.114, 1.457, 20.143], [-18.711, 4.646, 19.987], [-6.599, 5.684, 20.051], [-4.618, 2.372, 20.035], [-9.253, 4.36, 20.107], [-14.119, 5.317, 20.082], [-11.434, 2.284, 20.08], [-16.348, 3.987, 20.085], [-18.431, 2.015, 20.04], [-7.972, 5.046, 22.043], [-5.654, 6.811, 22.049], [-10.354, 3.233, 22.038], [-15.122, 4.661, 22.104], [-12.742, 1.28, 22.01], [-17.45, 2.899, 22.06], [-19.814, 0.89, 22.025], [-5.628, 4.178, 22.043], [-19.842, 3.494, 21.973], [-8.016, 2.434, 22.108], [-12.742, 3.887, 22.035], [-10.362, 5.847, 22.035], [-15.044, 2.102, 22.121], [-17.456, 5.499, 22.044], [-6.816, 3.362, 24.018], [-4.451, 5.224, 24.018], [-9.181, 6.713, 24.018], [-13.91, 2.99, 24.018], [-11.545, 4.852, 24.018], [-16.275, 1.128, 24.018], [-18.639, 4.479, 24.018], [-6.816, 5.969, 24.018], [-4.451, 2.618, 24.018], [-9.181, 4.107, 24.018], [-13.91, 5.596, 24.018], [-11.545, 2.245, 24.018], [-16.275, 3.735, 24.018], [-18.639, 1.873, 24.018], [-7.998, 5.038, 26.038], [-5.634, 6.9, 26.038], [-10.363, 3.176, 26.038], [-15.092, 4.666, 26.038], [-12.728, 1.314, 26.038], [-17.457, 2.804, 26.038], [-19.822, 0.942, 26.038], [-5.634, 4.293, 26.038], [-19.822, 3.548, 26.038], [-7.998, 2.432, 26.038], [-12.728, 3.921, 26.038], [-10.363, 5.783, 26.038], [-15.092, 2.059, 26.038], [-17.457, 5.41, 26.038]]}, "structure_relaxed_by_DFT": {"cell_angstrom": [[0.0, 5.213, 0.0], [-16.553, -2.606, 0.0], [0.0, 0.0, 31.538]], "elements": ["B", "B", "B", "B", "B", "B", "B", "B", "B", "B", "B", "B", "B", "B", "B", "B", "B", "B", "B", "B", "B", "B", "Mo", "Mo", "Mo", "Mo", "Mo", "Mo", "Mo", "Mo", "Mo", "Mo", "Mo", "B", "B", "B", "B", "B", "B", "B", "B", "B", "B", "B", "B", "B", "B", "B", "B", "B", "B", "B", "B", "B", "B", "Mo", "Mo", "Mo", "Mo", "Mo", "Mo", "Mo", "Mo", "Mo", "Mo", "Mo", "B", "B", "B", "B", "B", "B", "B", "B", "B", "B", "B", "B", "B", "B", "B", "B", "B", "B", "B", "B", "B", "B", "Mo", "Mo", "Mo", "Mo", "Mo", "Mo", "Mo", "Mo", "Mo", "Mo", "Mo", "B", "B", "B", "B", "B", "B", "B", "B", "B", "B", "B", "B", "B", "B", "B", "B", "B", "B", "B", "B", "B", "B", "Mo", "Mo", "Mo", "Mo", "Mo", "Mo", "Mo", "Mo", "Mo", "Mo", "Mo", "Al", "Al", "Al", "Al", "Al", "Al", "Al", "Ni", "Ni", "Ni", "Ni", "Ni", "Ni", "Ni", "Al", "Al", "Al", "Al", "Al", "Al", "Al", "Ni", "Ni", "Ni", "Ni", "Ni", "Ni", "Ni", "Al", "Al", "Al", "Al", "Al", "Al", "Al", "Ni", "Ni", "Ni", "Ni", "Ni", "Ni", "Ni", "Al", "Al", "Al", "Al", "Al", "Al", "Al", "Ni", "Ni", "Ni", "Ni", "Ni", "Ni", "Ni"], "positions_angstrom": [[-13.542, 0.872, 5.5], [-10.533, 0.872, 5.5], [-12.038, -1.735, 5.5], [-7.523, 0.872, 5.5], [-9.028, 3.478, 5.5], [-4.514, 0.872, 5.5], [-6.018, 3.478, 5.5], [-1.504, 0.872, 5.5], [-3.009, 3.478, 5.5], [-15.047, -1.735, 5.5], [-16.552, 0.872, 5.5], [-15.047, 0.003, 5.51], [-12.038, 0.003, 5.51], [-13.542, 2.61, 5.51], [-9.028, 0.003, 5.51], [-10.533, 2.61, 5.51], [-6.018, 0.003, 5.51], [-7.523, 2.61, 5.51], [-3.009, 0.003, 5.51], [-4.514, 2.61, 5.51], [-16.552, -2.603, 5.51], [-1.504, 2.61, 5.51], [-15.048, 1.74, 7.093], [-12.038, 1.74, 7.093], [-13.543, -0.866, 7.093], [-9.028, 1.74, 7.093], [-10.533, -0.866, 7.093], [-6.019, 1.74, 7.093], [-7.524, -0.866, 7.093], [-3.009, 1.74, 7.093], [-4.514, 4.346, 7.093], [-16.552, -0.866, 7.093], [-1.504, 4.346, 7.093], [-15.048, 0.001, 8.689], [-12.038, 0.001, 8.689], [-13.543, 2.608, 8.689], [-9.029, 0.001, 8.689], [-10.534, 2.608, 8.689], [-6.019, 0.001, 8.689], [-7.524, 2.608, 8.689], [-3.01, 0.001, 8.689], [-4.514, 2.608, 8.689], [0.0, 0.001, 8.689], [-1.505, 2.608, 8.689], [-15.047, 1.739, 9.286], [-12.037, 1.739, 9.286], [-13.542, -0.868, 9.286], [-9.028, 1.739, 9.286], [-10.532, -0.868, 9.286], [-6.018, 1.739, 9.286], [-7.523, -0.868, 9.286], [-3.008, 1.739, 9.286], [-4.513, 4.345, 9.286], [-16.552, -0.868, 9.286], [-1.504, 4.345, 9.286], [-15.048, 0.0, 10.894], [-12.038, 0.0, 10.894], [-13.543, 2.606, 10.894], [-9.029, 0.0, 10.894], [-10.534, 2.606, 10.894], [-6.019, 0.0, 10.894], [-7.524, 2.606, 10.894], [-3.01, 0.0, 10.894], [-4.514, 2.606, 10.894], [0.0, 0.0, 10.894], [-1.505, 2.606, 10.894], [-15.047, 1.734, 12.44], [-12.035, 1.736, 12.446], [-13.542, -0.871, 12.444], [-9.028, 1.74, 12.447], [-10.532, -0.869, 12.446], [-6.021, 1.742, 12.436], [-7.524, -0.865, 12.441], [-3.008, 1.737, 12.437], [-4.515, 4.347, 12.433], [0.002, 1.734, 12.448], [-1.503, 4.342, 12.444], [-13.542, 0.867, 12.493], [-10.532, 0.868, 12.495], [-12.037, -1.738, 12.495], [-7.526, 0.873, 12.493], [-9.028, 3.477, 12.494], [-4.514, 0.872, 12.487], [-6.02, 3.481, 12.49], [-1.501, 0.866, 12.489], [-3.008, 3.475, 12.485], [-15.046, -1.74, 12.493], [0.002, 3.47, 12.491], [-15.043, -0.0, 14.058], [-12.036, -0.0, 14.048], [-13.545, 2.601, 14.044], [-9.026, -0.001, 14.057], [-10.53, 2.605, 14.053], [-6.019, 0.019, 14.037], [-7.517, 2.619, 14.042], [-3.01, -0.001, 14.036], [-4.513, 2.618, 14.031], [-16.545, -2.625, 14.049], [-1.508, 2.596, 14.044], [-13.547, 0.87, 15.678], [-10.526, 0.856, 15.671], [-12.034, -1.736, 15.665], [-7.519, 0.891, 15.671], [-9.016, 3.476, 15.679], [-4.506, 0.894, 15.646], [-6.022, 3.513, 15.65], [-1.514, 0.833, 15.646], [-3.01, 3.481, 15.649], [-15.045, -1.757, 15.66], [0.009, 3.445, 15.668], [-15.029, 0.005, 16.313], [-12.03, -0.008, 16.294], [-13.559, 2.616, 16.282], [-9.008, -0.019, 16.306], [-10.53, 2.606, 16.305], [-6.011, 0.065, 16.281], [-7.483, 2.638, 16.308], [-3.028, 0.017, 16.293], [-4.513, 2.64, 16.248], [0.016, -0.061, 16.292], [-1.554, 2.555, 16.278], [-13.423, 0.947, 17.842], [-10.533, 0.841, 17.82], [-12.078, -1.766, 17.806], [-7.578, 0.919, 17.826], [-9.008, 3.382, 17.838], [-4.517, 0.99, 17.785], [-5.89, 3.602, 17.781], [-1.409, 0.753, 17.798], [-3.031, 3.484, 17.813], [-15.09, -1.703, 17.81], [-0.12, 3.263, 17.82], [-7.005, 3.201, 20.047], [-4.34, 4.823, 19.984], [-9.117, 6.789, 20.05], [-13.81, 2.8, 20.025], [-11.666, 4.942, 20.037], [-16.122, 1.406, 20.168], [-18.709, 4.651, 19.984], [-6.576, 5.706, 20.034], [-4.631, 2.366, 20.01], [-9.274, 4.367, 20.093], [-14.159, 5.211, 19.983], [-11.425, 2.284, 20.051], [-16.362, 3.934, 20.089], [-18.417, 2.025, 20.001], [-7.973, 5.064, 22.012], [-5.656, 6.826, 22.03], [-10.363, 3.239, 22.01], [-15.121, 4.67, 22.074], [-12.756, 1.259, 21.975], [-17.463, 2.888, 22.042], [-19.816, 0.891, 21.997], [-5.629, 4.186, 22.027], [-19.852, 3.491, 21.946], [-8.019, 2.456, 22.084], [-12.757, 3.863, 22.008], [-10.368, 5.855, 22.018], [-15.052, 2.121, 22.112], [-17.46, 5.489, 22.031], [-6.821, 3.369, 23.98], [-4.456, 5.231, 23.98], [-9.186, 6.72, 23.98], [-13.915, 2.997, 23.98], [-11.55, 4.858, 23.98], [-16.28, 1.135, 23.98], [-18.644, 4.486, 23.98], [-6.821, 5.976, 23.98], [-4.456, 2.624, 23.98], [-9.186, 4.114, 23.98], [-13.915, 5.603, 23.98], [-11.55, 2.252, 23.98], [-16.28, 3.741, 23.98], [-18.644, 1.88, 23.98], [-8.003, 5.045, 26.0], [-5.638, 6.906, 26.0], [-10.368, 3.183, 26.0], [-15.097, 4.672, 26.0], [-12.733, 1.321, 26.0], [-17.462, 2.811, 26.0], [-19.827, 0.949, 26.0], [-5.638, 4.3, 26.0], [-19.827, 3.555, 26.0], [-8.003, 2.438, 26.0], [-12.732, 3.928, 26.0], [-10.368, 5.789, 26.0], [-15.097, 2.066, 26.0], [-17.462, 5.417, 26.0]]}, "work_of_adhesion_is_capped": "The calculated work to part is larger than the metal's own work of cohesion, so the work of adhesion is the latter. The work to part is the interface's, and a margin of under about 0.1 J/m² doesn't settle which would break first.", "run_times": ["search of a film's placings with PET-MAD (188 atoms): 202 s on 16 vCPUs (AMD EPYC).", "r²SCAN+rVV10 relaxation of a slab, 5 runs (56 to 188 atoms): 62 to 857 s each on 16 vCPUs (AMD EPYC, Intel Xeon)."]}